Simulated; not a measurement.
{"formula": "YMg3Co8", "space_group": "R3m", "property": "magnetocrystalline anisotropy and orbital moments", "method": {"name": "r²SCAN with spin–orbit coupling, in the projected form, by second variation, summed by tetrahedra, without the spins' canting", "program": "dft", "known_error": "On 20 ferromagnetic metals in our tests, given their measured structures and orders, it had the measured easy direction for 16 and the anisotropy constant within a factor of two for 10, but another order can reverse its sign. r²SCAN has no unique form for spins that can tilt. On 60 random magnets with small cells, in the DFT code but with smearing, older PAW data and coarser k-meshes, the spin–orbit part in its multicollinear form, which we trust less, differed from the projected form's by a median of 21%, and had the other sign for 6."}, "notes": ["The anisotropy field is 2K/M, the magnetic hardness is √(K/μ₀M²), and the bound on the energy product is for a coercivity as large as that field.", "The anisotropy is for 0 K, and includes the dipolar energy. We haven't tested the orbital moments against measurements.", "An element's sites are numbered as they come in the structure.", "The remaining notes are on the crystal's structure and ground state.", "r²SCAN puts the magnetic metals Cr, Fe and Co too low in energy beside many of their compounds, so one that has been made can seem unstable, most of all where that element is among its competing phases.", "r²SCAN can give a metal moments that are too large, or that the real one lacks, and can choose the wrong order."], "values": {"anisotropy_constant_MJ_per_m3": 0.28, "anisotropy_energy_meV_per_magnetic_atom": 0.037, "easy_axis": "c", "direction_is_clear_of_the_k_point_error": true, "anisotropy_field_T": 0.83, "magnetic_hardness_parameter": 0.7, "bound_on_the_energy_product_kJ_per_m3": 144, "spin_magnetisation_T": 0.85, "orbital_moments_μB": {"spins along c": {"Y": -0.015, "Co1": 0.095, "Co2": 0.09, "Co3": 0.086, "Co4": 0.09}, "spins along a": {"Y": -0.015, "Co1": 0.088, "Co2": 0.081, "Co3": 0.09, "Co4": 0.085}}}, "structure": {"cell": {"a": 4.908, "c": 23.99}, "sites": [["Y", "3a", 0, 0, 0], ["Mg", "3a", 0, 0, 0.1287], ["Mg", "3a", 0, 0, 0.4995], ["Mg", "3a", 0, 0, 0.6207], ["Co", "3a", 0, 0, 0.312], ["Co", "3a", 0, 0, 0.8139], ["Co", "9b", 0.1655, 0.8345, 0.3982], ["Co", "9b", 0.1685, 0.8315, 0.8946]], "relaxed_in": "r²SCAN", "starting_structure": "a calculated one from the Alexandria database"}, "ground_state": {"method": "r²SCAN", "program": "dft", "energy_above_hull_meV_per_atom": 28, "magnetic_order": "ferromagnetic"}, "notes_on_the_results": {"notes": ["Spin–orbit coupling is added to the collinear state by second variation. In r²SCAN the spin moments within atomic spheres are Y −0.27, Mg1 −0.09, Mg2 −0.11, Mg3 −0.10, Co1 1.77, Co2 1.85, Co3 1.80, Co4 1.80 μB.", "The easy axis is c. Spins at right angles to it, along a, cost 0.0368 meV per magnetic atom more, so K = 0.282 MJ/m³, to within about 0.056 from the k-points and how they are summed.", "In meV per magnetic atom, the energy along a less that along c is made of +0.0387 from spin–orbit coupling in second variation with smearing, −0.0019 from removing the smearing and +0.0000 from the dipolar fields between the atoms (without a sample's shape). Half the change in each element's spin–orbit energy is Y +0.0019, Mg +0.0002, Co +0.0366. That splits what two elements cause together equally between them, and would add up to the first part if second order were exact.", "Orbital moments are means over a site's atoms, projected on orthogonalised (Löwdin) atomic orbitals, in second variation, and positive where parallel to the atom's spin.", "The dipolar part is summed over the spin density of the run without spin–orbit coupling. It leaves out each atom's field on itself, taking an atom to be all the points that lie nearest to it. With touching spheres as the atoms, it would be +0.0001 meV per magnetic atom, in place of +0.0000.", "In its projected form, r²SCAN sees the spin density only along the direction that is being tested, so a tilt of the spins away from that direction has no exchange field. Symmetry lets the spins cant when they lie along some of these directions. The projected form leaves out the energy of that canting, which can exceed the whole anisotropy, and reverse its sign.", "The finest k-mesh has 2,048 points. The directions' energies are summed on it by tetrahedra, which have no smearing but converge more slowly with the k-mesh. The density, the spin and orbital moments and the elements' shares have a Gaussian smearing of 0.1 eV. The PAW data and the cutoff, of 561 eV, are the defaults of the DFT code."]}, "run_times": {"this_property": ["r²SCAN single point (12 atoms, 256 k-points, spin-polarised): 32 s on 4 vCPUs (Intel Xeon).", "NumPy and SciPy, dipolar sum over the spin density: 4 s on 4 vCPUs (Intel Xeon).", "r²SCAN single point with force-theorem magnetic anisotropy, continued from the converged state (12 atoms, 256 k-points, 2,048-point k-mesh for the non-self-consistent bands, spin-polarised): 5.1 min on 4 vCPUs (Intel Xeon).", "Together these used 23 vCPU-minutes."]}}